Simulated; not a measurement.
{"formula": "MnFe2Sn3", "space_group": "Cmmm", "property": "phonon spectrum", "method": {"name": "harmonic phonons by finite displacements in r²SCAN", "program": "The DFT code for the forces and phonopy 4.13 for the interpolation, with our own scripts for the force constants and sums", "known_error": "In our tests on crystals that r²SCAN makes magnetic metals, the highest optical frequency at Γ, without any longitudinal shift, was typically 4% from the measured one and at worst 19% (12 crystals), but it gave a stable ferromagnet (hcp Co) a large imaginary mode in two programs."}, "notes": ["The force constants are from frozen waves at 6 distinct wavevectors, on a superlattice that is at least 9 Å across.", "The electrons are smeared by 0.15 eV, which weakens any anomaly that comes from the Fermi surface.", "On a superlattice under 10 Å across the displacements may be off by 5% or more, since it has few of the long waves on which they rest.", "The sums over the modes are given whether or not the crystal survives to each temperature, and leave out anharmonicity, thermal expansion, the electrons' part and the spins' part.", "The k-points can move a metal's low modes far: in our tests a denser mesh raised one by half in one metal, and made a large imaginary one real in another.", "An instability that the Fermi surface causes between the calculated wavevectors could be missed, as could a weak one to a uniform strain.", "The Debye temperature is that of a Debye spectrum with the same mean frequency, and can lie far from the usual one, which rests on the sound waves.", "The dispersion's lines are in the reciprocal axes of the conventional cell, and run from Γ up to the wave that doubles the primitive cell. A point with * is interpolated, which is least sure for the lowest branches, and can make a real mode imaginary. On a superlattice under 10 Å across, a low mode with * can be off by half or more, as one was in our test of HfVGe.", "Wavevectors q are in the reciprocal axes of the conventional cell. After ≡ comes the shortest equivalent one.", "The values leave out spin–orbit coupling.", "The remaining notes are on the crystal's structure and ground state.", "r²SCAN puts the magnetic metals Cr, Fe and Co too low in energy beside many of their compounds, so one that has been made can seem unstable, most of all where that element is among its competing phases. r²SCAN puts grey tin, the reference for Sn, about 0.1 eV per atom too far below white tin, the metal (against the real difference in Mehl et al., arXiv:2010.07168). So a metal's formation energy can be about 0.1 eV too high for each Sn atom, as our fit to measured intermetallics also finds, with a wide scatter. That changes its energy above the hull only where elemental Sn is a competing phase.", "r²SCAN can give a metal moments that are too large, or that the real one lacks, and can choose the wrong order."], "values": {"has_imaginary_modes": false, "highest_frequency_cm-1": 270, "optical_frequencies_at_gamma_cm-1": [89, 96, 99, 140, 142, 156, 165, 165, 181, 185, 223, 234, 242, 258, 267], "frequencies_at_zone_boundary_cm-1": {"q = (1, 0, 1/2) ≡ (0, 1, 1/2)": [56, 73, 96, 98, 108, 129, 137, 138, 146, 146, 203, 206, 212, 218, 220, 221, 230, 270], "q = (1, 0, 0) ≡ (0, 1, 0)": [57, 69, 85, 102, 106, 108, 118, 141, 146, 155, 185, 197, 205, 209, 219, 222, 231, 270], "q = (1/2, 1/2, 0)": [58, 69, 73, 96, 110, 118, 122, 142, 158, 159, 180, 187, 200, 215, 219, 231, 232, 246], "q = (1/2, 1/2, 1/2)": [59, 76, 87, 109, 115, 116, 132, 139, 155, 158, 193, 204, 206, 221, 228, 229, 240, 242], "q = (0, 0, 1/2)": [67, 72, 77, 78, 84, 118, 135, 136, 156, 158, 159, 196, 225, 230, 230, 235, 259, 269]}, "dispersion_cm-1": {"(ζ, 0, 0)": {"ζ = 0": [0, 0, 0, 89, 96, 99, 140, 142, 156, 165, 165, 181, 185, 223, 234, 242, 258, 267], "ζ = 1/4*": [35, 38, 66, 84, 100, 114, 136, 140, 141, 162, 170, 186, 195, 221, 228, 239, 252, 253], "ζ = 1/2*": [59, 64, 79, 94, 107, 117, 126, 139, 152, 158, 181, 189, 213, 215, 218, 231, 235, 236], "ζ = 3/4*": [60, 69, 95, 96, 106, 109, 128, 134, 140, 158, 187, 195, 206, 220, 223, 223, 226, 253], "ζ = 1": [57, 69, 85, 102, 106, 108, 118, 141, 146, 155, 185, 197, 205, 209, 219, 222, 231, 270]}, "(0, ζ, 0)": {"ζ = 0": [0, 0, 0, 89, 96, 99, 140, 142, 156, 165, 165, 181, 185, 223, 234, 242, 258, 267], "ζ = 1/4*": [23, 24, 40, 87, 97, 103, 138, 141, 148, 164, 168, 181, 192, 222, 230, 241, 255, 268], "ζ = 1/2*": [42, 46, 73, 83, 99, 115, 133, 134, 141, 162, 176, 183, 203, 218, 222, 238, 244, 268], "ζ = 3/4*": [53, 64, 81, 94, 105, 116, 122, 137, 141, 158, 185, 187, 213, 213, 214, 230, 234, 270], "ζ = 1": [57, 69, 85, 102, 106, 108, 118, 141, 146, 155, 185, 197, 205, 209, 219, 222, 231, 270]}, "(0, 0, ζ)": {"ζ = 0": [0, 0, 0, 89, 96, 99, 140, 142, 156, 165, 165, 181, 185, 223, 234, 242, 258, 267], "ζ = 1/8*": [22, 25, 42, 90, 95, 98, 135, 139, 153, 164, 164, 190, 193, 224, 234, 238, 258, 268], "ζ = 1/4*": [43, 48, 67, 91, 95, 104, 126, 137, 146, 161, 162, 208, 208, 226, 226, 234, 258, 268], "ζ = 3/8*": [61, 67, 68, 85, 90, 119, 136, 137, 139, 159, 160, 209, 220, 223, 229, 235, 259, 268], "ζ = 1/2": [67, 72, 77, 78, 84, 118, 135, 136, 156, 158, 159, 196, 225, 230, 230, 235, 259, 269]}}, "density_of_states": {"bin_width_cm-1": 20, "percent_of_modes": [0, 1, 5, 8, 8, 10, 14, 10, 4, 5, 13, 16, 5, 2]}, "mean_frequency_cm-1": 158, "mean_frequency_by_element_cm-1": {"Mn": 204, "Fe": 192, "Sn": 121}, "debye_temperature_of_the_mean_frequency_K": 304, "widest_gap_cm-1": 0, "zero_point_energy_meV_per_atom": 29.5, "vibrational_free_energy_meV_per_atom": {"50 K": 29, "100 K": 25, "200 K": 5, "298 K": -26, "600 K": -164, "1000 K": -406}, "vibrational_entropy_J_per_K_mol_atoms": {"50 K": 3.6, "100 K": 11.9, "200 K": 25.5, "298 K": 34.7, "600 K": 51.6, "1000 K": 64.2}, "isochoric_heat_capacity_J_per_K_mol_atoms": {"50 K": 7.5, "100 K": 16.4, "200 K": 22.1, "298 K": 23.6, "600 K": 24.6, "1000 K": 24.8}, "isochoric_specific_heat_at_298_K_J_per_g_K": 0.271, "mean_on_site_force_constant_N_per_m": {"Mn": 143, "Fe": 128, "Sn": 121}, "rms_displacement_along_one_axis_at_298_K_Å": {"Mn": 0.075, "Fe": 0.075, "Sn": 0.086}, "rms_displacement_along_one_axis_at_0_K_Å": {"Mn": 0.041, "Fe": 0.042, "Sn": 0.038}, "rms_displacement_by_axis_at_298_K_Å": {"Mn": {"a": 0.069, "b": 0.074, "c": 0.081}, "Fe": {"a": 0.079, "b": 0.072, "c": 0.075}, "Sn": {"a": 0.083, "b": 0.084, "c": 0.089}}}, "structure": {"cell": {"a": 5.326, "b": 9.321, "c": 4.519}, "sites": [["Mn", "2a", 0, 0, 0], ["Fe", "4e", 0.25, 0.25, 0], ["Sn", "2b", 0.5, 0, 0], ["Sn", "4j", 0, 0.1681, 0.5]], "relaxed_in": "r²SCAN", "starting_structure": "a calculated one from the Open Quantum Materials Database"}, "ground_state": {"method": "r²SCAN", "program": "dft", "energy_above_hull_meV_per_atom": 40, "magnetic_order": "ferromagnetic"}, "notes_on_the_results": {"notes": ["The zone's boundary is listed only where a wave doubles the cell. The softest mode there has 98% of its kinetic energy on Sn, and moves the atoms mostly along c. Sn moves furthest.", "The spectrum has no gap wider than 6 cm⁻¹.", "The forces are those of its calculated ferromagnetic order at 0 K."]}, "run_times": {"this_property": ["r²SCAN single point (6 atoms, 768 k-points, spin-polarised): 68 s on 4 vCPUs (Intel Xeon).", "r²SCAN single point, 32 runs (spin-polarised): from 27 s (6 atoms, 768 k-points) to 3.5 min (12 atoms, 384 k-points) on 16 vCPUs, summing to 61 min.", "phonopy, phonon spectrum and thermal properties from given force constants (6 atoms): 2 s on 4 vCPUs (AMD EPYC).", "phonopy, phonon density of states from given force constants (6 atoms): 2 s on 4 vCPUs (AMD EPYC).", "phonopy, phonon dispersion from given force constants (6 atoms): 1 s on 4 vCPUs (AMD EPYC).", "Together these used 16 vCPU-hours."]}}